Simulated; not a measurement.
{"formula": "Cs3SbS4·H2O", "space_group": "P2_1/c", "property": "Bader charges", "method": {"name": "r²SCAN+rVV10, with Bader's analysis of the density", "program": "our DFT code", "known_error": "In our tests on over 100 crystals, our DFT code's and VASP's mean charges of an element differed by 0.01 e in the median, and by about 0.3 e at most, in perchlorates, where our DFT code's match a calculation with all the electrons."}, "notes": ["A Bader charge is not an oxidation state: in a salt it's usually smaller, and in an alloy it also counts how the atoms share the space.", "Our own script averages the atoms' charges, and gives any maximum of the density on a bond between two like atoms of a non-metal or metalloid to those atoms.", "The values leave out spin–orbit coupling.", "The remaining notes are on the crystal's structure and ground state.", "The gap in r²SCAN+rVV10 is typically 20 to 30% too narrow, by our tests."], "values": {"mean_charges_e": {"Cs": 0.83, "Sb": 1.65, "O": -1.27, "H": 0.58, "S": -1.01}, "mean_basin_volumes_Å3": {"Cs": 38.1, "Sb": 18.7, "O": 20.2, "H": 2.2, "S": 36.9}}, "structure": {"cell": {"a": 9.788, "b": 9.858, "c": 15.957, "beta": 126.96}, "sites": [["Cs", "4e", 0.0763, 0.0845, 0.4259], ["Cs", "4e", 0.2161, 0.5726, 0.4586], ["Cs", "4e", 0.3987, 0.6344, 0.7952], ["Sb", "4e", 0.2503, 0.2095, 0.7767], ["O", "4e", 0.2701, 0.6533, 0.0963], ["H", "4e", 0.3128, 0.5993, 0.1596], ["H", "4e", 0.366, 0.6564, 0.0916], ["S", "4e", 0.0139, 0.6744, 0.7555], ["S", "4e", 0.2159, 0.1785, 0.1363], ["S", "4e", 0.3776, -0.0031, 0.8023], ["S", "4e", 0.4329, 0.1672, 0.4324]], "relaxed_in": "r²SCAN+rVV10", "starting_structure": "a calculated one from the Materials Project"}, "ground_state": {"method": "r²SCAN+rVV10", "program": "our DFT code", "energy_above_hull_meV_per_atom": 0, "magnetic_order": "none"}, "run_times": {"this_property": ["Our DFT code, r²SCAN+rVV10 single point with Bader charges (44 atoms, 36 k-points): 31 s on 16 vCPUs (AMD EPYC)."]}}